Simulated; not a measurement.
{"film": "amorphous Ga–Zn oxide (Ga:Zn = 1:1)", "defect": "an oxygen vacancy", "method": "Plane-wave PAW DFT in VASP 6.6.1, with the potentials In_d, Ga_d_GW, Zn, O and H, at 450 eV, in a periodic amorphous cell of about 72 metal atoms, made self-consistent at the one k-point (¼, ¼, ¼). Each run begins with a rough one in PBEsol, which in a charged cell gives a BRMIX warning, as it starts from neutral atoms. Every run is a single point at a structure that r²SCAN relaxed in our DFT code, in a cell that a learned potential had quenched. A defect's structure is a minimum from a search about one site. It needn't be the lowest there, nor its charge the stable one. The cell has one defect for about 100 O, and a uniform background cancels any charge. Its O are matched to the perfect film's by the least movement, which also names any vacant site, and a distance from the defect is from the nearest of that site and its H. r²SCAN and LAK are meta-GGAs, and HSE06 is a screened hybrid. A shift is a core electron's binding energy, as XPS sees it, less its element's mean in the perfect cell. An initial-state shift has no hole, and is that of the depth of r²SCAN's 1s level, for the metals too. A shift with the hole comes from the cost in total energy of taking an electron from one atom's O 1s, In 3d, Ga 2p or Zn 2p shell and out of the cell, while the valence electrons relax, without spin, and the atoms and the other core electrons are held. That cost less the 1s level's depth is set against its mean over eight O, or two atoms of that metal, drawn at random from the perfect cell, and the difference is added to the initial-state shift. A defect's cell is aligned with the perfect one on the levels of the half of the atoms that lie furthest from the defect. The atoms described are any hydroxyl's O, the nearest metal to any H on metal and, where electrons are trapped, the nearby metal or pair of metals whose spheres gain most s electrons in r²SCAN. Beside an H, those must also match the metals that hold the electrons in our DFT code. If that leaves no O or no metal, the most changed one is added, which is that within 4 Å whose 1s level the defect moves most, up or down. In, Ga and Zn count as bonded to O within 2.65, 2.35 and 2.5 Å, and to H within 2.45, 2.2 and 2.25, and H to O within 1.3.", "film's_making": "The film is modelled by 8 cubic, periodic and stoichiometric cells of 162 atoms, with no surface and no hydrogen of their own. A learned potential cooled each from a melt, at 10 K/ps from 1,900 to 700 K, at no pressure. r²SCAN relaxed the cells to zero pressure, though a cube keeps a shear stress of about 1 GPa, and aged them: it put a vacancy (neutral, and +2) or a proton at each O, or a hydride beside each metal atom, relaxed, undid that and relaxed again, and kept any form that was over 0.04 eV lower with no O–O or metal–metal bond. A wider search can still find lower ones. A sputtered or ALD film isn't made so, and its structure may differ.", "known_errors": "An initial-state shift can have the wrong sign beside a defect: in our first 450 or so defects, r²SCAN's hole added 0.4 to 1.0 eV at a hydroxyl, and took 0.3 to 1.0 eV from a metal with trapped electrons, 0.2 ± 0.1 from a hydride's metal and 0.1 ± 0.2 from an O beside a vacancy. Beside a charged defect that was alone, with no free carriers, the shifts would be roughly 0.2 eV higher for each positive charge and lower for each negative one, which can be 100% of them, and that isn't added. The few drawn atoms leave the zero of the shifts with a hole unsure by about 0.04 eV, or 8% of a shift of 0.5 eV. In five defects' cells, a cutoff of 600 eV or four k-points moved r²SCAN's shifts by at most 0.01 eV, or 2% of their mean size. Between gases, such shifts were within about 5% of those of PySCF with all electrons, though each metal had only two or three gases. No larger cell was tried, and no second code has repeated a film.", "lab_check": "Against hydroxyls' measured O 1s shifts in eight crystalline hydroxides and oxyhydroxides, r²SCAN's were 14% (0.16 eV) off on average, mostly too small, which passes our bar of 25%. LAK's and HSE06's were 12% off. In amorphous InGaZnO₄, ZnGa₂O₄ and ZnAl₂O₄, seven separations of O 1s from a metal's line, less the same in that metal's own oxide, were 92% (0.23 eV) off in r²SCAN, which misses that bar, though the sources themselves scatter by 0.1 to 0.3 eV. The shifts of metal–metal bonds in GaSe and InSe had the right sign and were 33% too small, but are too few for a test. No shift at a vacancy or a hydride was checked.", "series": "XPS shifts: oxygen vacancies in amorphous Ga–Zn oxide (Ga:Zn = 1:1)", "cell": {"name": "cell 6, site 135", "atoms_with_no_defect": "Ga36 Zn36 O90", "side_Å": 12.66, "film's_density_g/cm³": 5.17}, "charge": "0", "metals_about_the_vacant_site_in_the_perfect_film": "GaZn3", "atoms_within_4_Å_of_the_defect_or_described_below,_by_their_numbers_in_this_cell,_xyz_in_Å": "the vacant site: 0.00 0.00 0.00; Zn 46: -1.18 0.80 -0.58; Zn 38: 0.11 -1.50 0.59; Zn 68: 1.00 -0.29 -1.56; Ga 24: 0.49 0.95 1.59; O 116: -0.11 -0.72 2.43; O 144: -0.68 0.36 -2.50; O 118: 1.38 2.24 0.47; O 72: 2.08 -2.18 0.85; O 113: -0.80 2.07 2.27; O 91: -0.94 2.76 -1.37; O 97: -0.71 -3.24 0.39; O 134: 2.68 0.49 -1.93; O 95: 1.55 -2.23 -1.96; O 127: -2.94 1.64 -0.16; O 148: 2.13 0.87 2.55; O 83: -3.31 -1.25 0.37; O 122: -1.88 -2.32 -2.23; Zn 52: 0.59 3.65 -0.60; Ga 11: -0.61 2.11 -3.08; Zn 43: -2.62 2.35 1.62; Zn 69: 3.34 -0.89 1.95; Ga 0: 3.12 2.19 1.14", "atoms": [{"line": "O 1s of atom 91", "is": "the most changed O within 4 Å", "neighbours_(and_how_many_O_each_metal_has)": "Ga at 1.85 Å (4 O), Zn at 1.93 Å (4 O), Zn at 2.09 Å (3 O), Zn at 2.13 Å (3 O)", "from_the_defect_Å": 3.22, "in_the_perfect_film": "Ga at 1.84 Å (4 O), Zn at 1.92 Å (4 O), Zn at 2.01 Å (4 O)", "moved_from_there_Å": 0.14, "initial-state_shift_in_r²SCAN_eV": -0.31, "of_which_the_change_from_the_perfect_film_eV": 0.39, "shift_with_the_hole_eV": {"r²SCAN": -0.45, "LAK": -0.49, "HSE06": -0.47}}, {"line": "Zn 2p of atom 46", "is": "a metal with a share of the trapped electrons", "neighbours": "O at 1.99, 2.03 and 2.13 Å; nearest metal Zn at 2.63 Å", "from_the_defect_Å": 1.54, "in_the_perfect_film": "O at 1.93, 1.95, 2.01 and 2.03 Å; nearest metal Ga at 2.74 Å", "moved_from_there_Å": 0.4, "s_electrons_gained_in_r²SCAN": 0.04, "initial-state_shift_in_r²SCAN_eV": 1.21, "of_which_the_change_from_the_perfect_film_eV": 0.91, "shift_with_the_hole_eV": {"r²SCAN": 0.48, "LAK": 0.46, "HSE06": 0.43}}], "other_atoms_within_4_Å": {"columns": "the atom (and its neighbours), its distance from the defect in Å, its initial-state shift in r²SCAN, and the change in that from the perfect film, in eV", "rows": ["Zn 38 (3 O, was 4 O) 1.61 0.90 0.92", "Zn 68 (3 O, was 4 O) 1.88 0.95 0.82", "Ga 24 (4 O, was 5 O) 1.91 0.23 0.52", "O 116 (Ga2Zn) 2.53 -0.15 0.37", "O 144 (GaZn3) 2.61 0.31 0.22", "O 118 (Ga2Zn) 2.67 -0.41 0.33", "O 72 (GaZn3) 3.13 0.09 0.03", "O 113 (Ga2Zn) 3.18 0.05 0.07", "O 97 (GaZn2) 3.34 -0.09 -0.03", "O 134 (GaZn2) 3.34 -0.42 0.07", "O 95 (Ga2Zn) 3.35 0.46 0.12", "O 127 (Zn4) 3.37 0.31 -0.13", "O 148 (Ga3Zn) 3.44 -0.11 0.04", "O 83 (Ga2Zn) 3.55 0.09 -0.09", "O 122 (GaZn2) 3.73 -0.13 -0.04", "Zn 52 (4 O) 3.74 -0.22 0.19", "Ga 11 (4 O) 3.78 -0.09 0.20", "Zn 43 (4 O) 3.87 -0.27 -0.05", "Zn 69 (5 O) 3.96 -0.18 0.05", "Ga 0 (5 O) 3.98 -0.28 0.06"]}, "initial-state_shifts_in_r²SCAN_of_the_cell's_89_O": {"mean_change_from_the_perfect_film_of_the_13_within_4_Å_eV": 0.1, "greatest_eV": {"here": 1.03, "at_the_same_sites_in_the_perfect_film": 1.06}, "number_over_+0.8_eV": {"here": 1, "at_the_same_sites_in_the_perfect_film": 1}}, "mean_seconds_for_one_hole_on_16_vCPUs,_with_the_last_two_starting_from_r²SCAN's_orbitals": {"the start in PBEsol": 263, "r²SCAN": 304, "LAK": 324, "HSE06": 2630}, "run_times": ["r²SCAN ground state, with core levels and field gradients, in VASP, 2 runs (161 to 162 atoms): 529 to 546 s each on 16 vCPUs (AMD EPYC).", "single points with a core hole in r²SCAN, then LAK, then HSE06, in VASP, 2 runs (161 atoms): 3,501 to 3,542 s each on 16 vCPUs (AMD EPYC).", "LAK ground state, with core levels and field gradients, in VASP (161 atoms): 500 s on 16 vCPUs (AMD EPYC).", "HSE06 ground state, with core levels and field gradients, in VASP (161 atoms): 2,126 s on 16 vCPUs (Intel Xeon)."]}